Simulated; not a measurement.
{"film": "amorphous MgAl₂O₄", "guest": "Mn", "charge": "+2", "method": "Plane-wave PAW DFT in our DFT code, at Γ, in fixed periodic cells with one added atom of the guest. Many starts were proposed by a learned potential, and r²SCAN found every structure here, with a cutoff of 330 eV, coarse grids and a held total spin. Energies are single points at those structures, with a free spin and the program's search for lower electronic states, in r²SCAN, r²SCAN+rVV10 and PBEsol at 570 eV, and in HSE06 and DD-PBE0 at 510 eV. (The cutoffs are smooth, and the program's warnings quote their upper ends, 10% higher.) Another method may prefer another site, spin or path than r²SCAN's. DD-PBE0 is PBE0 with 1/ε∞ of exact exchange, here 0.36. A full shell with a wide gap was tested for a magnetic state only in r²SCAN. There is no spin–orbit coupling, and no thermal or zero-point term. A cell's highest filled and lowest empty Kohn–Sham levels are given where they lie at the guest, shifted for its images, which can put them outside the gap.", "cells": "The film is modelled by 6 periodic cells, with no surface, which were chosen from 8 for a low energy and a wide gap. First the learned potential PET-MAD-S 1.6 quenched them from the melt at a median rate of about 60 K/ps, with springs to keep hot anions from pairing. r²SCAN, in an earlier build of our DFT code, then aged each by keeping whichever of over 100 local disturbances lowered it, and r²SCAN+rVV10 relaxed it to zero stress. This record uses 2 of them.", "check_against_measurements": "This film and charge haven't been checked. In the method's main check, which it missed, singly charged ions' barriers in SiO₂ and As₂Se₃ were about a quarter too low. Six looser comparisons were from 56% too low to 31% too high, and four disputed or doubtful measurements were missed by factors of 2 to 9.", "known_errors": "Cells' barriers scatter by a median 21% of their mean. A missed chain leaves a barrier too high, and a missed site too low. Searched twice as hard from another seed, 11 barriers under 2.8 eV moved by a mean of 7% (37% at worst). Higher ones are usually too high: 11 moved by a mean of 12% (39% at worst), mostly downwards. The RPA, at r²SCAN's structures, differed from 113 full shells' barriers by a mean of 4%, and VASP's r²SCAN from 14 barriers by 1%. In cells four times as large, 9 barriers at charge +1 moved by a mean of 1.4%, and 3 other saddles weren't found again. Real films have rarer and deeper traps, and other defects, than a few small cells do.", "film_alone": {"atoms_in_a_cell": {"Al": 30, "Mg": 15, "O": 60}, "density_g_per_cm3": 3.11, "r²SCAN_permittivity_at_Γ_as_a_median_of_three_cells": {"static": 8.49, "optical": 2.79}, "gap_at_Γ_eV": {"r²SCAN": 4.29, "r²SCAN+rVV10": 4.22, "PBEsol": 3.54, "HSE06": 5.33, "DD-PBE0": 7.17}}, "definitions": "A cell's barrier is the highest top on the lowest chain of hops found that takes the guest from its lowest site to a site at least 10 Å away, and counts from the lowest site. The search, in r²SCAN, pulled the guest from the low sites in many directions, ran elastic bands between some of them, converged the saddles that mattered, and relaxed to both sides of each. The other methods were run only at the first site and r²SCAN's one or two highest tops, so they can miss their own highest. It's that atom's own barrier, with no field and no other defect. The charge is the whole cell's, and the barrier has no correction for its images. The film's strain energy is that of its atoms as they stand, with the guest taken away, over the untouched film. Its lasting change compares the last site with the first, each emptied and relaxed. Two of the film's atoms count as bonded up to 0.33 Å over their covalent radii's sum, unless both are Si, Ge, B or P and they share two or more N, O or C neighbours. A bond is listed as broken or made only if their distance also changes by over 0.5 Å, and a metal's contacts with metals, Si or Ge aren't listed.", "this_charge's_mean_energy_over_the_stablest_at_mid-gap_eV": {"r²SCAN": 0.0, "HSE06": 0.0}, "mean_barrier_eV": {"r²SCAN": 2.08, "r²SCAN+rVV10": 2.1, "PBEsol": 1.96, "HSE06": 2.08, "DD-PBE0": 2.09}, "methods_spread_percent_of_r²SCAN's": 7, "methods_agree_on_the_cells'_order": true, "rates": {"about": "log₁₀ of the rate a second of such a move, from each method's mean barrier, with an assumed prefactor of 10¹³ a second, no field, and the film and the charge unchanged. An error of 0.2 eV is 1.5 powers of ten at 400 °C.", "100 °C": {"r²SCAN": -15.1, "r²SCAN+rVV10": -15.4, "PBEsol": -13.5, "HSE06": -15.1, "DD-PBE0": -15.2, "r²SCAN's_slowest_and_fastest_cells": [-19.4, -10.9]}, "400 °C": {"r²SCAN": -2.6, "r²SCAN+rVV10": -2.7, "PBEsol": -1.7, "HSE06": -2.6, "DD-PBE0": -2.6, "r²SCAN's_slowest_and_fastest_cells": [-5.0, -0.2]}}, "by_cell": {"cell 1": {"search": "185 pulls and 10 bands met 73 sites and 10 converged saddles, in 5,616 force calls, of which the last 3,893 gained little or nothing.", "barrier_eV": {"r²SCAN": 2.4, "r²SCAN+rVV10": 2.44, "PBEsol": 2.32, "HSE06": 2.35, "DD-PBE0": 2.3}, "r²SCAN": {"lowest_site": {"film's_bonds_changed": {"broken": {"Mg–O": 1}}, "neighbours_Å": "O 2.03, O 2.08, O 2.10, O 2.16, O 2.53", "guest's_Bader_charge_e": 1.45, "cell's_moment_μB": 5.0, "guest's_Hirshfeld_moment_μB": 4.46, "highest_filled_level": {"over_the_film's_valence_edge_eV": 0.06, "share_on_the_guest": 0.6}, "film's_strain_energy_eV": 2.23, "atoms_within_3.6_Å_of_the_guest_xyz": "O -0.85 -0.95 1.58; O 0.46 2.03 0.07; O -1.74 -0.72 -0.93; O 1.13 -0.64 -1.73; O 2.08 -0.55 1.34; Al 2.47 -0.78 -0.42; Al -0.90 2.45 -1.07; Al -2.11 -1.94 0.70; O -1.45 1.33 -2.31; O -2.35 1.99 0.05; Al -3.01 0.45 -0.49; Al -1.34 -0.43 -2.75; Mg 0.89 -1.80 2.39; O 1.78 -2.58 -0.45; O 2.91 0.95 -0.89; Al -1.18 0.09 3.01; Al 2.24 2.38 -0.16; Al 0.86 -2.50 -2.17; Mg -0.07 3.03 1.75; Mg 2.00 1.12 -2.67; O -1.07 1.80 2.89"}, "highest_top": {"distance_from_the_lowest_site_Å": 3.0, "film's_bonds_changed_since_then": {"broken": {"Al–O": 2, "Mg–O": 1}, "made": {"Al–O": 1, "Mg–O": 2}}, "neighbours_Å": "O 1.86, O 1.98, O 2.00, O 2.39, O 2.49, O 2.65", "guest's_Bader_charge_e": 1.41, "cell's_moment_μB": 5.0, "guest's_Hirshfeld_moment_μB": 4.36, "highest_filled_level": {"over_the_film's_valence_edge_eV": 0.72, "share_on_the_guest": 0.6}, "film's_strain_energy_eV": 4.22, "atoms_within_3.6_Å_of_the_guest_xyz": "O 0.60 1.69 0.52; O -0.25 -1.91 0.44; O -0.11 -0.36 -1.97; O -0.38 -0.03 2.36; O -2.12 0.94 -0.92; Al -0.80 1.30 -2.03; Al 0.63 -1.46 1.99; O 2.15 -0.99 1.19; Al -0.18 -2.22 -1.53; Al 0.11 1.67 2.18; Mg -2.60 1.80 0.77; O 1.60 -2.63 -1.31; Al 1.30 3.07 -0.43; O 0.24 2.69 -2.01; O 2.63 1.91 -1.27; Al 2.67 -2.30 0.14"}, "hops": [{"top_eV": 2.4, "neighbours_at_the_top_Å": "O 1.86, O 1.98, O 2.00, O 2.39, O 2.49, O 2.65", "next_site_eV": 0.48, "neighbours_there_Å": "O 2.01, O 2.01, O 2.06, O 2.06, O 2.65", "guest_moves_Å": 4.5, "film's_largest_move_Å": 0.7}, {"top_eV": 1.81, "neighbours_at_the_top_Å": "O 1.93, O 1.94, O 2.29, O 2.49", "next_site_eV": 1.23, "neighbours_there_Å": "O 1.98, O 2.03, O 2.09, O 2.21, Mg 2.61, O 2.64", "guest_moves_Å": 2.9, "film's_largest_move_Å": 2.3}, {"top_eV": 1.97, "neighbours_at_the_top_Å": "O 1.95, O 1.95, O 2.07, O 2.52", "next_site_eV": 1.23, "neighbours_there_Å": "O 1.89, O 1.96, O 2.08, O 2.13", "guest_moves_Å": 1.1, "film's_largest_move_Å": 2.1, "lesser_sites_passed": 2}, {"top_eV": 1.87, "neighbours_at_the_top_Å": "O 1.99, O 2.00, O 2.04, O 2.13, O 2.56, Mg 2.58", "next_site_eV": 0.71, "neighbours_there_Å": "O 1.91, O 2.04, O 2.14, O 2.15", "guest_moves_Å": 2.6, "film's_largest_move_Å": 2.3}], "film's_bonds_changed_at_the_end": {"broken": {"Mg–O": 3}, "made": {"Mg–O": 5}}, "lasting_change_in_the_film_eV": 0.91}}, "cell 2": {"search": "223 pulls and 16 bands met 46 sites and 11 converged saddles, in 4,926 force calls, of which the last 3,800 gained little or nothing.", "barrier_eV": {"r²SCAN": 1.77, "r²SCAN+rVV10": 1.76, "PBEsol": 1.6, "HSE06": 1.82, "DD-PBE0": 1.88}, "r²SCAN": {"lowest_site": {"film's_bonds_changed": "none", "neighbours_Å": "O 2.10, O 2.10, O 2.14, O 2.30", "guest's_Bader_charge_e": 1.49, "cell's_moment_μB": 5.0, "guest's_Hirshfeld_moment_μB": 4.6, "highest_filled_level": {"over_the_film's_valence_edge_eV": -0.43, "share_on_the_guest": 0.57}, "lowest_empty_level": {"over_the_film's_valence_edge_eV": 2.85, "share_on_the_guest": 0.67}, "film's_strain_energy_eV": 2.28, "atoms_within_3.6_Å_of_the_guest_xyz": "O 1.69 1.25 0.04; O 0.16 0.22 2.09; O -0.68 -0.24 -2.02; O -2.24 0.52 0.01; Al -2.17 0.68 -1.75; O 1.88 -0.14 -2.44; Mg 2.19 0.78 2.04; Mg -2.86 -1.44 0.27; Al 1.22 3.00 0.08; Al 2.71 1.00 -1.48; Al -0.95 -0.85 3.04; Al -0.89 -2.01 -2.48; O 0.43 -2.85 -1.70; O -0.14 3.14 1.19; O -1.99 -1.87 1.98; Al -0.34 2.09 2.65; O -2.27 -2.37 -1.33; Al -2.83 1.93 0.96; O -2.05 1.58 2.46"}, "highest_top": {"distance_from_the_lowest_site_Å": 6.4, "film's_bonds_changed_since_then": {"broken": {"Mg–O": 1}, "made": {"Mg–O": 1}}, "neighbours_Å": "O 1.91, O 1.93, O 2.09, O 2.59, O 2.62, O 2.64", "guest's_Bader_charge_e": 1.43, "cell's_moment_μB": 5.0, "guest's_Hirshfeld_moment_μB": 4.43, "highest_filled_level": {"over_the_film's_valence_edge_eV": -0.22, "share_on_the_guest": 0.6}, "film's_strain_energy_eV": 2.93, "atoms_within_3.6_Å_of_the_guest_xyz": "O -0.59 0.38 -1.78; O 0.29 -1.04 1.60; O 1.97 0.67 0.25; O -0.74 1.45 2.02; Al 1.87 -0.20 1.81; O -2.62 -0.07 0.14; O 0.72 -2.13 -1.38; Mg 1.23 1.38 -1.95; Al -2.28 0.75 -1.45; Mg -1.59 -0.49 2.26; Al -0.22 -1.11 -2.90; Al 0.04 -2.83 1.62; O 1.50 -0.34 -3.00; O -1.81 -1.95 -2.18; O -1.76 -2.55 1.60; O 0.46 3.34 -0.89; Al 2.30 -1.63 -2.08; Mg -2.67 -2.33 -0.23"}, "hops": [{"top_eV": 1.42, "neighbours_at_the_top_Å": "O 1.92, O 2.01, O 2.23, O 2.26, Al 2.58", "next_site_eV": 0.73, "neighbours_there_Å": "O 2.04, O 2.08, O 2.09, O 2.09, Mg 2.63", "guest_moves_Å": 5.0, "film's_largest_move_Å": 0.7, "lesser_sites_passed": 1}, {"top_eV": 1.77, "neighbours_at_the_top_Å": "O 1.91, O 1.93, O 2.09, O 2.59, O 2.62, O 2.64", "next_site_eV": 1.24, "neighbours_there_Å": "O 1.91, O 2.00, O 2.03, O 2.08", "guest_moves_Å": 2.7, "film's_largest_move_Å": 0.7}, {"top_eV": 1.48, "neighbours_at_the_top_Å": "O 1.94, O 1.94, O 1.95, O 2.40, Mg 3.06", "next_site_eV": 1.12, "neighbours_there_Å": "O 2.05, O 2.06, O 2.07, O 2.08, O 2.42, O 2.63", "guest_moves_Å": 1.8, "film's_largest_move_Å": 1.7}, {"top_eV": 1.73, "neighbours_at_the_top_Å": "O 1.99, O 2.16, O 2.32, O 2.48, O 2.63", "next_site_eV": 1.37, "neighbours_there_Å": "O 2.01, O 2.08, O 2.15, O 2.23, O 2.31", "guest_moves_Å": 2.0, "film's_largest_move_Å": 0.4}], "film's_bonds_changed_at_the_end": {"broken": {"Mg–O": 3}, "made": {"Mg–O": 4}}, "lasting_change_in_the_film_eV": 0.86}}}, "doubts": ["Some of these results are doubtful; see the notes after them."], "notes_on_the_results": {"doubts": ["In cell 1 the guest leaves the film damaged, so a lower way probably exists, which may be a collective one.", "In cell 2 the guest leaves the film damaged, so a lower way probably exists, which may be a collective one."]}, "run_times": ["further relaxations at one charge, in r²SCAN at the searches' cutoff, in our DFT code, 2 runs (106 atoms): 98 to 113 s each on one H100.", "a stretch of the search for hops, in r²SCAN at the searches' cutoff, in our DFT code, 2 runs (106 atoms): 872 to 928 s each on one H100.", "bands that could complete a lower chain, in r²SCAN at the searches' cutoff, in our DFT code (106 atoms): 40 s on one H100.", "single points in r²SCAN, with the search for lower states, in our DFT code, 8 runs (105 to 106 atoms): 31 to 559 s each on 8 vCPUs (AMD EPYC 9755).", "single points in r²SCAN, then r²SCAN+rVV10, then PBEsol, with the search for lower states, in our DFT code, 5 runs (106 atoms): 134 to 196 s each on 8 vCPUs (AMD EPYC 9755).", "single points in HSE06, then DD-PBE0, with the search for lower states, in our DFT code, 5 runs (106 atoms): 26 to 28 s each on one H100.", "relaxations of the film with the guest taken out, in r²SCAN at the searches' cutoff, in our DFT code, 2 runs (105 atoms): 105 to 109 s each on 4 vCPUs (AMD EPYC 9755)."]}